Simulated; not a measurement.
{"formula": "RbPaS3", "space_group": "Pm-3m", "property": "effective masses", "method": {"name": "r²SCAN+rVV10 without spin–orbit coupling or phonons, as the bare bands' conductivity masses, averaged over each edge's carriers at 300 K", "program": "The DFT code and BoltzTraP2 26.3.1"}, "notes": ["The distance to the next band is the least at one k-point, among the states within 0.1 eV of the edge.", "In reality an actinide's 5f bands are much changed by spin–orbit coupling and by correlation, which are left out, so the figures for any edge that is made of them are only a rough guide.", "The remaining notes are on the crystal's structure and ground state.", "Few compounds of Pa have been made, so a missing competing phase is likelier than usual.", "The gap in r²SCAN+rVV10 is typically 20 to 30% too narrow, by our tests.", "With spin–orbit coupling a gap in r²SCAN+rVV10 is usually too narrow, so it needn't be nearer the real one than the gap without."], "caution": "Some of these results are doubtful; see the notes after them.", "values": {"electron_mass_mₑ": 3.9, "electron_density_of_states_mass_mₑ": 9.4, "effective_density_of_conduction_states_at_300_K_per_cm3": 7.3e+20, "conduction_bottom_at": "R", "distance_to_the_next_conduction_band_eV": 0.0, "hole_mass_mₑ": 0.63, "hole_density_of_states_mass_mₑ": 3.2, "effective_density_of_valence_states_at_300_K_per_cm3": 1.5e+20, "valence_top_at": "R", "distance_to_the_next_valence_band_eV": 0.0}, "structure": {"cell": {"a": 5.238}, "sites": [["Rb", "1a", 0, 0, 0], ["Pa", "1b", 0.5, 0.5, 0.5], ["S", "3c", 0, 0.5, 0.5]], "relaxed_in": "r²SCAN+rVV10", "starting_structure": "a calculated one from the Open Quantum Materials Database"}, "ground_state": {"method": "r²SCAN+rVV10", "program": "dft", "energy_above_hull_meV_per_atom": 0, "magnetic_order": "none"}, "notes_on_the_results": {"notes": ["Three bands meet at the conduction bottom, to within 5 meV.", "Three bands meet at the valence top, to within 5 meV."], "on_the_method": {"known_error": "We have no test on bands as narrow as its electrons', whose masses depend strongly on the functional, and whose real carriers often hop as small polarons."}}, "run_times": {"this_property": ["r²SCAN+rVV10 single point with band energies, 3 runs (5 atoms, 54 k-points): from 4 s (bands at 1 k-point) to 7 s (bands at 121 k-points) on 4 vCPUs (AMD EPYC), summing to 17 s.", "r²SCAN+rVV10 single point with band energies, 4 runs (5 atoms, 54 k-points): from 5 s (bands at 233 k-points) to 9 s (bands at 320 k-points) on 16 vCPUs (AMD EPYC), summing to 29 s.", "BoltzTraP2, band interpolation and Boltzmann transport (5 atoms, 10 bands, 589 irreducible k-points): 24 s on 4 vCPUs (AMD EPYC).", "Together these used 10 vCPU-minutes."]}}